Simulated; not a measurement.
{"material": "amorphous Zr₁O₁.₄₅N₀.₃₆ on 4H-SiC", "family": "amorphous insulators on GaN and silicon carbide", "design": {"channel": "4H-SiC", "host": "Zr", "guest": null, "share": 0.5, "nitrogen": 0.2}, "what": "one periodic stack of amorphous Zr₁O₁.₄₅N₀.₃₆ and 4H-SiC(0001), with two interfaces", "formula": "Zr34C120H24N14O59Si120", "method": "Quenched from the melt with the learned potential PET-MAD, and partly relaxed in r²SCAN with the channel's inner planes held. The barriers use this stack's line-up, HSE06 edges for the channel, and dielectric-dependent PBE0 edges for the vibrating glass. The channel is two mirrored halves, whose backs are capped with hydrogen and face each other across a gap.", "check_against_measurements": {"summary": "Barriers for holes were compared with 18 photoemission values from three groups, mostly of simple oxides on GaN. A change of insulator within one group's values was 0.63 eV off, against 1.03 eV for predicting no change, but among the metal oxides alone it was hardly better than predicting no change. Barriers for electrons failed the same check (1.6 eV off, no better than no change), and oxynitrides, the interface's own dipole and the other properties are unchecked.", "properties": {"barrier for holes": {"bar": "missed, with an error in a change of 0.63 eV, where 0.5 was allowed and predicting no change gives 1.03", "least_change_taken_as_resolved": "0.65 eV"}}, "failed": {"barrier for electrons": "an error in a change of 1.63 eV, against a bar of 0.50 and 1.60 for predicting no change"}}, "known_limit": "Against 12 measured cases on GaN and SiC, ten of this method's conduction edges were within about 0.8 eV, as often high as low. MgO's was about 3 eV too low, and that of an oxide of Al and Ti 1.5 eV too high. So a change in the barrier for electrons between insulators was no better than predicting none.", "caveats": ["By our own rule, a cell is partly crystallised if its cations' strongest Bragg peak is over half a perfect crystal's. Glassy ones have 0.15 to 0.4 of it, and some lie between.", "The hybrid's gaps of these glasses can miss those of real films by about 2 eV either way. Silica's is 9.9 eV against a measured 8.9 (Afanas'ev and Stesmans, 2000), and MgO's barriers on GaN are 2.3 eV for holes and 0.1 for electrons, against a measured 1.2 and 2.8 (Supardan and colleagues, 2019)."], "quench_ps": 13.8, "partly_crystallised": false, "strongest_bragg_peak_of_the_cations": 0.414, "barriers_ev": {"electrons": -0.185, "holes": 1.186}, "r2scan_gap_at_one_k_point_ev": 2.457, "largest_force_left_ev_angstrom": 0.05, "structure_from_learned_potential": {"lattice_angstrom": [[9.228, 5.328, 0.0], [-9.228, 5.328, 0.0], [0.0, 0.0, 44.025]], "sites_fractional": [["Si", 0.9987, 0.5015, 0.6223], ["Si", 0.1653, 0.8357, 0.6216], ["Si", 0.9997, 0.0016, 0.622], ["Si", 0.1681, 0.3375, 0.6214], ["Si", 0.3338, 0.6694, 0.6239], ["Si", 0.3322, 0.1678, 0.6226], ["Si", 0.4984, 0.5031, 0.624], ["Si", 0.6651, 0.8322, 0.6241], ["Si", 0.4968, 0.001, 0.6227], ["Si", 0.6643, 0.3341, 0.6231], ["Si", 0.8331, 0.6689, 0.6226], ["Si", 0.8339, 0.1707, 0.6225], ["C", 0.167, 0.6681, 0.6089], ["C", 0.3327, 0.0019, 0.6079], ["C", 0.1662, 0.1681, 0.6083], ["C", 0.3342, 0.5044, 0.6086], ["C", 0.4998, 0.835, 0.6092], ["C", 0.4991, 0.3361, 0.6093], ["C", 0.6654, 0.6674, 0.6088], ["C", 0.8317, 0.0007, 0.6089], ["C", 0.6648, 0.1678, 0.6088], ["C", 0.8311, 0.5006, 0.6087], ["C", 0.9992, 0.8353, 0.608], ["C", 0.0001, 0.3356, 0.6078], ["Si", 0.167, 0.6667, 0.5656], ["Si", 0.3334, 0.0004, 0.5652], ["Si", 0.1665, 0.1666, 0.5653], ["Si", 0.3338, 0.5013, 0.5655], ["Si", 0.5, 0.8335, 0.5658], ["Si", 0.5001, 0.3342, 0.5658], ["Si", 0.6661, 0.6667, 0.5657], ["Si", 0.8327, 0.9998, 0.5656], ["Si", 0.6662, 0.1667, 0.5655], ["Si", 0.8325, 0.4998, 0.5655], ["Si", 0.9997, 0.8337, 0.5652], ["Si", 0.9999, 0.3337, 0.5652], ["C", 0.1667, 0.5, 0.5511], ["C", 0.3333, 0.8333, 0.5511], ["C", 0.1667, 1.0, 0.5511], ["C", 0.3333, 0.3333, 0.5511], ["C", 0.5, 0.6667, 0.5511], ["C", 0.5, 0.1667, 0.5511], ["C", 0.6667, 0.5, 0.5511], ["C", 0.8333, 0.8333, 0.5511], ["C", 0.6667, 1.0, 0.5511], ["C", 0.8333, 0.3333, 0.5511], ["C", 0.0, 0.6667, 0.5511], ["C", 0.0, 0.1667, 0.5511], ["Si", 0.1667, 0.5, 0.5081], ["Si", 0.3333, 0.8333, 0.5081], ["Si", 0.1667, 1.0, 0.5081], ["Si", 0.3333, 0.3333, 0.5081], ["Si", 0.5, 0.6667, 0.5081], ["Si", 0.5, 0.1667, 0.5081], ["Si", 0.6667, 0.5, 0.5081], ["Si", 0.8333, 0.8333, 0.5081], ["Si", 0.6667, 1.0, 0.5081], ["Si", 0.8333, 0.3333, 0.5081], ["Si", 0.0, 0.6667, 0.5081], ["Si", 0.0, 0.1667, 0.5081], ["C", 0.1667, 0.6667, 0.4938], ["C", 0.3333, 0.0, 0.4938], ["C", 0.1667, 0.1667, 0.4938], ["C", 0.3333, 0.5, 0.4938], ["C", 0.5, 0.8333, 0.4938], ["C", 0.5, 0.3333, 0.4938], ["C", 0.6667, 0.6667, 0.4938], ["C", 0.8333, 0.0, 0.4938], ["C", 0.6667, 0.1667, 0.4938], ["C", 0.8333, 0.5, 0.4938], ["C", 0.0, 0.8333, 0.4938], ["C", 0.0, 0.3333, 0.4938], ["Si", 0.1667, 0.6667, 0.4509], ["Si", 0.3333, 0.0, 0.4509], ["Si", 0.1667, 0.1667, 0.4509], ["Si", 0.3333, 0.5, 0.4509], ["Si", 0.5, 0.8333, 0.4509], ["Si", 0.5, 0.3333, 0.4509], ["Si", 0.6667, 0.6667, 0.4509], ["Si", 0.8333, 0.0, 0.4509], ["Si", 0.6667, 0.1667, 0.4509], ["Si", 0.8333, 0.5, 0.4509], ["Si", 0.0, 0.8333, 0.4509], ["Si", 0.0, 0.3333, 0.4509], ["C", 1.0, 0.5, 0.4367], ["C", 0.1667, 0.8333, 0.4367], ["C", 0.0, 0.0, 0.4367], ["C", 0.1667, 0.3333, 0.4367], ["C", 0.3333, 0.6667, 0.4367], ["C", 0.3333, 0.1667, 0.4367], ["C", 0.5, 0.5, 0.4367], ["C", 0.6667, 0.8333, 0.4367], ["C", 0.5, 1.0, 0.4367], ["C", 0.6667, 0.3333, 0.4367], ["C", 0.8333, 0.6667, 0.4367], ["C", 0.8333, 0.1667, 0.4367], ["Si", 1.0, 0.5, 0.3937], ["Si", 0.1667, 0.8333, 0.3937], ["Si", 0.0, 0.0, 0.3937], ["Si", 0.1667, 0.3333, 0.3937], ["Si", 0.3333, 0.6667, 0.3937], ["Si", 0.3333, 0.1667, 0.3937], ["Si", 0.5, 0.5, 0.3937], ["Si", 0.6667, 0.8333, 0.3937], ["Si", 0.5, 1.0, 0.3937], ["Si", 0.6667, 0.3333, 0.3937], ["Si", 0.8333, 0.6667, 0.3937], ["Si", 0.8333, 0.1667, 0.3937], ["C", 0.1667, 0.6667, 0.3794], ["C", 0.3333, 0.0, 0.3794], ["C", 0.1667, 0.1667, 0.3794], ["C", 0.3333, 0.5, 0.3794], ["C", 0.5, 0.8333, 0.3794], ["C", 0.5, 0.3333, 0.3794], ["C", 0.6667, 0.6667, 0.3794], ["C", 0.8333, 0.0, 0.3794], ["C", 0.6667, 0.1667, 0.3794], ["C", 0.8333, 0.5, 0.3794], ["C", 0.0, 0.8333, 0.3794], ["C", 0.0, 0.3333, 0.3794], ["H", 0.1667, 0.6667, 0.3551], ["H", 0.3333, 0.0, 0.3551], ["H", 0.1667, 0.1667, 0.3551], ["H", 0.3333, 0.5, 0.3551], ["H", 0.5, 0.8333, 0.3551], ["H", 0.5, 0.3333, 0.3551], ["H", 0.6667, 0.6667, 0.3551], ["H", 0.8333, 0.0, 0.3551], ["H", 0.6667, 0.1667, 0.3551], ["H", 0.8333, 0.5, 0.3551], ["H", 0.0, 0.8333, 0.3551], ["H", 0.0, 0.3333, 0.3551], ["Si", 0.0009, 0.4978, 0.999], ["Si", 0.1683, 0.8361, 0.0003], ["Si", 0.9969, 0.0004, 0.0], ["Si", 0.1672, 0.3305, 0.0008], ["Si", 0.3294, 0.6634, 0.001], ["Si", 0.3369, 0.1668, 0.0001], ["Si", 0.4989, 0.5019, 0.0008], ["Si", 0.6683, 0.8346, 0.9988], ["Si", 0.4994, 0.9946, 1.0], ["Si", 0.6667, 0.3355, 0.9979], ["Si", 0.8355, 0.6643, 0.9992], ["Si", 0.8334, 0.167, 0.9997], ["C", 0.1634, 0.6668, 0.014], ["C", 0.3352, 0.0001, 0.0143], ["C", 0.1678, 0.1639, 0.0138], ["C", 0.3322, 0.4986, 0.0152], ["C", 0.4994, 0.8303, 0.0145], ["C", 0.5014, 0.3345, 0.0139], ["C", 0.6693, 0.6671, 0.0133], ["C", 0.8328, 0.001, 0.0146], ["C", 0.6648, 0.167, 0.0126], ["C", 0.834, 0.4977, 0.0133], ["C", 0.9997, 0.8335, 0.0137], ["C", 0.0007, 0.3332, 0.0142], ["Si", 0.1657, 0.6666, 0.0571], ["Si", 0.3337, 1.0, 0.0573], ["Si", 0.1669, 0.1661, 0.0571], ["Si", 0.3333, 0.4999, 0.0576], ["Si", 0.5002, 0.833, 0.0571], ["Si", 0.5005, 0.3335, 0.057], ["Si", 0.6674, 0.6671, 0.0567], ["Si", 0.8331, 0.0001, 0.0571], ["Si", 0.6662, 0.1669, 0.0565], ["Si", 0.8333, 0.4993, 0.0567], ["Si", 0.9996, 0.8332, 0.057], ["Si", 0.0001, 0.3335, 0.0571], ["C", 0.1667, 0.5, 0.0714], ["C", 0.3333, 0.8333, 0.0714], ["C", 0.1667, 1.0, 0.0714], ["C", 0.3333, 0.3333, 0.0714], ["C", 0.5, 0.6667, 0.0714], ["C", 0.5, 0.1667, 0.0714], ["C", 0.6667, 0.5, 0.0714], ["C", 0.8333, 0.8333, 0.0714], ["C", 0.6667, 1.0, 0.0714], ["C", 0.8333, 0.3333, 0.0714], ["C", 0.0, 0.6667, 0.0714], ["C", 0.0, 0.1667, 0.0714], ["Si", 0.1667, 0.5, 0.1144], ["Si", 0.3333, 0.8333, 0.1144], ["Si", 0.1667, 1.0, 0.1144], ["Si", 0.3333, 0.3333, 0.1144], ["Si", 0.5, 0.6667, 0.1144], ["Si", 0.5, 0.1667, 0.1144], ["Si", 0.6667, 0.5, 0.1144], ["Si", 0.8333, 0.8333, 0.1144], ["Si", 0.6667, 1.0, 0.1144], ["Si", 0.8333, 0.3333, 0.1144], ["Si", 0.0, 0.6667, 0.1144], ["Si", 0.0, 0.1667, 0.1144], ["C", 0.1667, 0.6667, 0.1287], ["C", 0.3333, 0.0, 0.1287], ["C", 0.1667, 0.1667, 0.1287], ["C", 0.3333, 0.5, 0.1287], ["C", 0.5, 0.8333, 0.1287], ["C", 0.5, 0.3333, 0.1287], ["C", 0.6667, 0.6667, 0.1287], ["C", 0.8333, 0.0, 0.1287], ["C", 0.6667, 0.1667, 0.1287], ["C", 0.8333, 0.5, 0.1287], ["C", 0.0, 0.8333, 0.1287], ["C", 0.0, 0.3333, 0.1287], ["Si", 0.1667, 0.6667, 0.1716], ["Si", 0.3333, 0.0, 0.1716], ["Si", 0.1667, 0.1667, 0.1716], ["Si", 0.3333, 0.5, 0.1716], ["Si", 0.5, 0.8333, 0.1716], ["Si", 0.5, 0.3333, 0.1716], ["Si", 0.6667, 0.6667, 0.1716], ["Si", 0.8333, 0.0, 0.1716], ["Si", 0.6667, 0.1667, 0.1716], ["Si", 0.8333, 0.5, 0.1716], ["Si", 0.0, 0.8333, 0.1716], ["Si", 0.0, 0.3333, 0.1716], ["C", 1.0, 0.5, 0.1858], ["C", 0.1667, 0.8333, 0.1858], ["C", 0.0, 0.0, 0.1858], ["C", 0.1667, 0.3333, 0.1858], ["C", 0.3333, 0.6667, 0.1858], ["C", 0.3333, 0.1667, 0.1858], ["C", 0.5, 0.5, 0.1858], ["C", 0.6667, 0.8333, 0.1858], ["C", 0.5, 1.0, 0.1858], ["C", 0.6667, 0.3333, 0.1858], ["C", 0.8333, 0.6667, 0.1858], ["C", 0.8333, 0.1667, 0.1858], ["Si", 1.0, 0.5, 0.2288], ["Si", 0.1667, 0.8333, 0.2288], ["Si", 0.0, 0.0, 0.2288], ["Si", 0.1667, 0.3333, 0.2288], ["Si", 0.3333, 0.6667, 0.2288], ["Si", 0.3333, 0.1667, 0.2288], ["Si", 0.5, 0.5, 0.2288], ["Si", 0.6667, 0.8333, 0.2288], ["Si", 0.5, 1.0, 0.2288], ["Si", 0.6667, 0.3333, 0.2288], ["Si", 0.8333, 0.6667, 0.2288], ["Si", 0.8333, 0.1667, 0.2288], ["C", 0.1667, 0.6667, 0.2431], ["C", 0.3333, 0.0, 0.2431], ["C", 0.1667, 0.1667, 0.2431], ["C", 0.3333, 0.5, 0.2431], ["C", 0.5, 0.8333, 0.2431], ["C", 0.5, 0.3333, 0.2431], ["C", 0.6667, 0.6667, 0.2431], ["C", 0.8333, 0.0, 0.2431], ["C", 0.6667, 0.1667, 0.2431], ["C", 0.8333, 0.5, 0.2431], ["C", 0.0, 0.8333, 0.2431], ["C", 0.0, 0.3333, 0.2431], ["H", 0.1667, 0.6667, 0.2674], ["H", 0.3333, 0.0, 0.2674], ["H", 0.1667, 0.1667, 0.2674], ["H", 0.3333, 0.5, 0.2674], ["H", 0.5, 0.8333, 0.2674], ["H", 0.5, 0.3333, 0.2674], ["H", 0.6667, 0.6667, 0.2674], ["H", 0.8333, 0.0, 0.2674], ["H", 0.6667, 0.1667, 0.2674], ["H", 0.8333, 0.5, 0.2674], ["H", 0.0, 0.8333, 0.2674], ["H", 0.0, 0.3333, 0.2674], ["O", 0.001, 0.4898, 0.9607], ["Zr", 0.4777, 0.3526, 0.9338], ["O", 0.0526, 0.7452, 0.8294], ["Zr", 0.131, 0.2722, 0.8096], ["N", 0.8428, 0.012, 0.7129], ["O", 0.4902, 0.4958, 0.9635], ["O", 0.6798, 0.4885, 0.78], ["Zr", 0.2926, 0.8708, 0.8112], ["N", 0.7163, 0.0956, 0.7665], ["O", 0.7316, 0.5568, 0.8445], ["Zr", 0.4765, 0.2033, 0.693], ["O", 0.9722, 0.1913, 0.9024], ["O", 0.4794, 0.5433, 0.8178], ["N", 0.6684, 0.8433, 0.9604], ["N", 0.4413, 0.3177, 0.8534], ["O", 0.0997, 0.1212, 0.8435], ["O", 0.3815, 0.598, 0.9078], ["Zr", 0.0015, 0.8416, 0.9347], ["N", 0.6632, 0.8279, 0.6641], ["Zr", 0.6737, 0.0062, 0.6875], ["Zr", 0.8386, 0.8238, 0.6894], ["Zr", 0.255, 0.1404, 0.8729], ["O", 0.9959, 0.0047, 0.6603], ["N", 0.3349, 0.007, 0.7206], ["O", 0.6594, 0.3247, 0.6614], ["Zr", 0.6703, 0.7397, 0.8216], ["N", 0.6247, 0.9007, 0.8226], ["Zr", 0.506, 0.3713, 0.8079], ["Zr", 0.1552, 0.9916, 0.7415], ["O", 0.2473, 0.9947, 0.8427], ["Zr", 0.6901, 0.1149, 0.8132], ["Zr", 0.872, 0.5485, 0.8133], ["O", 0.1677, 0.3355, 0.6585], ["O", 0.9749, 0.5833, 0.7717], ["O", 0.1758, 0.9924, 0.9089], ["Zr", 0.3995, 0.4953, 0.8669], ["Zr", 0.9109, 0.148, 0.7511], ["O", 0.49, 0.5117, 0.6613], ["O", 0.3219, 0.779, 0.7707], ["O", 0.8338, 0.1674, 0.9629], ["O", 0.9718, 0.3125, 0.7163], ["N", 0.8382, 0.1784, 0.6619], ["Zr", 0.123, 0.6776, 0.8699], ["O", 0.1907, 0.4025, 0.8495], ["O", 0.5807, 0.0899, 0.8568], ["O", 0.669, 0.3545, 0.9599], ["Zr", 0.4876, 0.6402, 0.6941], ["O", 0.9875, 0.4967, 0.6594], ["O", 0.0855, 0.5058, 0.8996], ["O", 0.4545, 0.3363, 0.7204], ["O", 0.906, 0.2205, 0.8281], ["O", 0.9817, 0.4975, 0.8452], ["Zr", 0.2923, 0.8207, 0.6893], ["O", 0.8552, 0.8665, 0.9107], ["O", 0.6327, 0.1585, 0.7119], ["N", 0.3139, 0.7557, 0.8459], ["O", 0.3566, 0.1704, 0.9622], ["Zr", 0.6202, 0.2935, 0.8686], ["O", 0.3187, 0.333, 0.9041], ["O", 0.4699, 0.0505, 0.793], ["Zr", 0.4891, 0.7853, 0.936], ["O", 0.1703, 0.8394, 0.6587], ["Zr", 0.8463, 0.3703, 0.6898], ["O", 0.6548, 0.4757, 0.9056], ["O", 0.1017, 0.3648, 0.7708], ["O", 0.9846, 0.9953, 0.9624], ["O", 0.8639, 0.8446, 0.8482], ["Zr", 0.8249, 0.028, 0.9312], ["Zr", 0.2008, 0.4809, 0.935], ["O", 0.8471, 0.7577, 0.7925], ["O", 0.8007, 0.4836, 0.718], ["O", 0.6882, 0.3183, 0.8224], ["O", 0.137, 0.1684, 0.725], ["Zr", 0.0267, 0.9285, 0.8177], ["O", 0.4912, 0.851, 0.7141], ["N", 0.5867, 0.7013, 0.8679], ["O", 0.4842, 0.975, 0.9622], ["O", 0.999, 0.0729, 0.7852], ["O", 0.1629, 0.9279, 0.7825], ["O", 0.1676, 0.326, 0.9639], ["O", 0.8402, 0.6846, 0.6594], ["Zr", 0.0199, 0.187, 0.6852], ["O", 0.338, 0.168, 0.6597], ["N", 0.3326, 0.5469, 0.7293], ["O", 0.4626, 0.1761, 0.9041], ["Zr", 0.8568, 0.4861, 0.9279], ["O", 0.8565, 0.6606, 0.9616], ["Zr", 0.9753, 0.3183, 0.8702], ["Zr", 0.5221, 0.8711, 0.8651], ["Zr", 0.7719, 0.6915, 0.8821], ["O", 0.1749, 0.8571, 0.9624], ["O", 0.9754, 0.8237, 0.7258], ["Zr", 0.3042, 0.355, 0.7433], ["O", 0.8022, 0.3352, 0.8935], ["O", 0.3465, 0.8426, 0.9052], ["O", 0.6777, 0.6761, 0.718], ["O", 0.3431, 0.6813, 0.6623], ["O", 0.6394, 0.9535, 0.9064], ["O", 0.4883, 0.9981, 0.6608], ["N", 0.3102, 0.281, 0.7865], ["Zr", 0.1767, 0.5843, 0.7514], ["Zr", 0.8161, 0.6233, 0.7477], ["N", 0.957, 0.6766, 0.9024], ["Zr", 0.5031, 0.9929, 0.7498], ["Zr", 0.3512, 0.9953, 0.9311], ["N", 0.3125, 0.6505, 0.9627], ["O", 0.1455, 0.6683, 0.7154]]}, "structure_after_r2scan": {"lattice_angstrom": [[9.228, 5.328, 0.0], [-9.228, 5.328, 0.0], [0.0, 0.0, 44.025]], "sites_fractional": [["Si", 0.9983, 0.4999, 0.6222], ["Si", 0.1652, 0.8343, 0.6216], ["Si", 0.9997, 0.0004, 0.6219], ["Si", 0.1677, 0.3359, 0.6213], ["Si", 0.3334, 0.6677, 0.6235], ["Si", 0.3321, 0.1665, 0.6224], ["Si", 0.4982, 0.5015, 0.6236], ["Si", 0.6651, 0.8308, 0.624], ["Si", 0.4964, 0.9995, 0.6226], ["Si", 0.6641, 0.3326, 0.6231], ["Si", 0.8329, 0.6675, 0.6223], ["Si", 0.8339, 0.1692, 0.6226], ["C", 0.1665, 0.6667, 0.6088], ["C", 0.3323, 0.0006, 0.6079], ["C", 0.1663, 0.167, 0.6082], ["C", 0.3337, 0.5026, 0.6085], ["C", 0.4996, 0.8338, 0.6091], ["C", 0.499, 0.3348, 0.6091], ["C", 0.6653, 0.6661, 0.6086], ["C", 0.8318, 0.9996, 0.6089], ["C", 0.6647, 0.1664, 0.6088], ["C", 0.831, 0.4994, 0.6087], ["C", 0.9994, 0.8343, 0.6079], ["C", 0.0, 0.3346, 0.6077], ["Si", 0.1669, 0.6663, 0.5656], ["Si", 0.3333, 0.0002, 0.5652], ["Si", 0.1665, 0.1663, 0.5653], ["Si", 0.3336, 0.5009, 0.5655], ["Si", 0.5001, 0.8332, 0.5658], ["Si", 0.5001, 0.3339, 0.5657], ["Si", 0.6661, 0.6665, 0.5657], ["Si", 0.8327, 0.9996, 0.5657], ["Si", 0.6662, 0.1664, 0.5656], ["Si", 0.8324, 0.4996, 0.5655], ["Si", 0.9999, 0.8336, 0.5652], ["Si", 0.9998, 0.3334, 0.5652], ["C", 0.1667, 0.5, 0.5511], ["C", 0.3333, 0.8333, 0.5511], ["C", 0.1667, 1.0, 0.5511], ["C", 0.3333, 0.3333, 0.5511], ["C", 0.5, 0.6667, 0.5511], ["C", 0.5, 0.1667, 0.5511], ["C", 0.6667, 0.5, 0.5511], ["C", 0.8333, 0.8333, 0.5511], ["C", 0.6667, 1.0, 0.5511], ["C", 0.8333, 0.3333, 0.5511], ["C", 0.0, 0.6667, 0.5511], ["C", 0.0, 0.1667, 0.5511], ["Si", 0.1667, 0.5, 0.5081], ["Si", 0.3333, 0.8333, 0.5081], ["Si", 0.1667, 1.0, 0.5081], ["Si", 0.3333, 0.3333, 0.5081], ["Si", 0.5, 0.6667, 0.5081], ["Si", 0.5, 0.1667, 0.5081], ["Si", 0.6667, 0.5, 0.5081], ["Si", 0.8333, 0.8333, 0.5081], ["Si", 0.6667, 1.0, 0.5081], ["Si", 0.8333, 0.3333, 0.5081], ["Si", 0.0, 0.6667, 0.5081], ["Si", 0.0, 0.1667, 0.5081], ["C", 0.1667, 0.6667, 0.4938], ["C", 0.3333, 0.0, 0.4938], ["C", 0.1667, 0.1667, 0.4938], ["C", 0.3333, 0.5, 0.4938], ["C", 0.5, 0.8333, 0.4938], ["C", 0.5, 0.3333, 0.4938], ["C", 0.6667, 0.6667, 0.4938], ["C", 0.8333, 0.0, 0.4938], ["C", 0.6667, 0.1667, 0.4938], ["C", 0.8333, 0.5, 0.4938], ["C", 0.0, 0.8333, 0.4938], ["C", 0.0, 0.3333, 0.4938], ["Si", 0.1667, 0.6667, 0.4509], ["Si", 0.3333, 0.0, 0.4509], ["Si", 0.1667, 0.1667, 0.4509], ["Si", 0.3333, 0.5, 0.4509], ["Si", 0.5, 0.8333, 0.4509], ["Si", 0.5, 0.3333, 0.4509], ["Si", 0.6667, 0.6667, 0.4509], ["Si", 0.8333, 0.0, 0.4509], ["Si", 0.6667, 0.1667, 0.4509], ["Si", 0.8333, 0.5, 0.4509], ["Si", 0.0, 0.8333, 0.4509], ["Si", 0.0, 0.3333, 0.4509], ["C", 1.0, 0.5, 0.4367], ["C", 0.1667, 0.8333, 0.4367], ["C", 0.0, 0.0, 0.4367], ["C", 0.1667, 0.3333, 0.4367], ["C", 0.3333, 0.6667, 0.4367], ["C", 0.3333, 0.1667, 0.4367], ["C", 0.5, 0.5, 0.4367], ["C", 0.6667, 0.8333, 0.4367], ["C", 0.5, 1.0, 0.4367], ["C", 0.6667, 0.3333, 0.4367], ["C", 0.8333, 0.6667, 0.4367], ["C", 0.8333, 0.1667, 0.4367], ["Si", 1.0, 0.5, 0.3937], ["Si", 0.1667, 0.8333, 0.3937], ["Si", 0.0, 0.0, 0.3937], ["Si", 0.1667, 0.3333, 0.3937], ["Si", 0.3333, 0.6667, 0.3937], ["Si", 0.3333, 0.1667, 0.3937], ["Si", 0.5, 0.5, 0.3937], ["Si", 0.6667, 0.8333, 0.3937], ["Si", 0.5, 1.0, 0.3937], ["Si", 0.6667, 0.3333, 0.3937], ["Si", 0.8333, 0.6667, 0.3937], ["Si", 0.8333, 0.1667, 0.3937], ["C", 0.1667, 0.6667, 0.3794], ["C", 0.3333, 0.0, 0.3794], ["C", 0.1667, 0.1667, 0.3794], ["C", 0.3333, 0.5, 0.3794], ["C", 0.5, 0.8333, 0.3794], ["C", 0.5, 0.3333, 0.3794], ["C", 0.6667, 0.6667, 0.3794], ["C", 0.8333, 0.0, 0.3794], ["C", 0.6667, 0.1667, 0.3794], ["C", 0.8333, 0.5, 0.3794], ["C", 0.0, 0.8333, 0.3794], ["C", 0.0, 0.3333, 0.3794], ["H", 0.1667, 0.6667, 0.3551], ["H", 0.3333, 0.0, 0.3551], ["H", 0.1667, 0.1667, 0.3551], ["H", 0.3333, 0.5, 0.3551], ["H", 0.5, 0.8333, 0.3551], ["H", 0.5, 0.3333, 0.3551], ["H", 0.6667, 0.6667, 0.3551], ["H", 0.8333, 0.0, 0.3551], ["H", 0.6667, 0.1667, 0.3551], ["H", 0.8333, 0.5, 0.3551], ["H", 0.0, 0.8333, 0.3551], ["H", 0.0, 0.3333, 0.3551], ["Si", 0.0013, 0.4972, 0.9991], ["Si", 0.1689, 0.8359, 0.0003], ["Si", 0.9972, 0.9999, 1.0], ["Si", 0.1676, 0.3302, 0.0008], ["Si", 0.3297, 0.6625, 0.0009], ["Si", 0.3374, 0.1667, 0.0001], ["Si", 0.4992, 0.5011, 0.0008], ["Si", 0.6684, 0.834, 0.9989], ["Si", 0.4997, 0.9944, 0.0002], ["Si", 0.6671, 0.3351, 0.9981], ["Si", 0.8361, 0.6635, 0.9992], ["Si", 0.8338, 0.1665, 0.9997], ["C", 0.1641, 0.6666, 0.0139], ["C", 0.3356, 1.0, 0.0143], ["C", 0.1682, 0.1635, 0.0137], ["C", 0.3326, 0.4979, 0.0152], ["C", 0.4995, 0.83, 0.0146], ["C", 0.5017, 0.3342, 0.0139], ["C", 0.6698, 0.6664, 0.0132], ["C", 0.8334, 0.0007, 0.0146], ["C", 0.6654, 0.1665, 0.0126], ["C", 0.8345, 0.4973, 0.0134], ["C", 0.0001, 0.8332, 0.0136], ["C", 0.0011, 0.3326, 0.0142], ["Si", 0.1657, 0.6665, 0.057], ["Si", 0.3337, 0.9999, 0.0572], ["Si", 0.1669, 0.1659, 0.057], ["Si", 0.3333, 0.4997, 0.0575], ["Si", 0.5, 0.8327, 0.0571], ["Si", 0.5005, 0.3334, 0.057], ["Si", 0.6675, 0.6669, 0.0566], ["Si", 0.8331, 0.0, 0.0571], ["Si", 0.6662, 0.1668, 0.0565], ["Si", 0.8334, 0.4992, 0.0567], ["Si", 0.9996, 0.8331, 0.0569], ["Si", 0.0001, 0.3333, 0.057], ["C", 0.1667, 0.5, 0.0714], ["C", 0.3333, 0.8333, 0.0714], ["C", 0.1667, 1.0, 0.0714], ["C", 0.3333, 0.3333, 0.0714], ["C", 0.5, 0.6667, 0.0714], ["C", 0.5, 0.1667, 0.0714], ["C", 0.6667, 0.5, 0.0714], ["C", 0.8333, 0.8333, 0.0714], ["C", 0.6667, 1.0, 0.0714], ["C", 0.8333, 0.3333, 0.0714], ["C", 0.0, 0.6667, 0.0714], ["C", 0.0, 0.1667, 0.0714], ["Si", 0.1667, 0.5, 0.1144], ["Si", 0.3333, 0.8333, 0.1144], ["Si", 0.1667, 1.0, 0.1144], ["Si", 0.3333, 0.3333, 0.1144], ["Si", 0.5, 0.6667, 0.1144], ["Si", 0.5, 0.1667, 0.1144], ["Si", 0.6667, 0.5, 0.1144], ["Si", 0.8333, 0.8333, 0.1144], ["Si", 0.6667, 1.0, 0.1144], ["Si", 0.8333, 0.3333, 0.1144], ["Si", 0.0, 0.6667, 0.1144], ["Si", 0.0, 0.1667, 0.1144], ["C", 0.1667, 0.6667, 0.1287], ["C", 0.3333, 0.0, 0.1287], ["C", 0.1667, 0.1667, 0.1287], ["C", 0.3333, 0.5, 0.1287], ["C", 0.5, 0.8333, 0.1287], ["C", 0.5, 0.3333, 0.1287], ["C", 0.6667, 0.6667, 0.1287], ["C", 0.8333, 0.0, 0.1287], ["C", 0.6667, 0.1667, 0.1287], ["C", 0.8333, 0.5, 0.1287], ["C", 0.0, 0.8333, 0.1287], ["C", 0.0, 0.3333, 0.1287], ["Si", 0.1667, 0.6667, 0.1716], ["Si", 0.3333, 0.0, 0.1716], ["Si", 0.1667, 0.1667, 0.1716], ["Si", 0.3333, 0.5, 0.1716], ["Si", 0.5, 0.8333, 0.1716], ["Si", 0.5, 0.3333, 0.1716], ["Si", 0.6667, 0.6667, 0.1716], ["Si", 0.8333, 0.0, 0.1716], ["Si", 0.6667, 0.1667, 0.1716], ["Si", 0.8333, 0.5, 0.1716], ["Si", 0.0, 0.8333, 0.1716], ["Si", 0.0, 0.3333, 0.1716], ["C", 1.0, 0.5, 0.1858], ["C", 0.1667, 0.8333, 0.1858], ["C", 0.0, 0.0, 0.1858], ["C", 0.1667, 0.3333, 0.1858], ["C", 0.3333, 0.6667, 0.1858], ["C", 0.3333, 0.1667, 0.1858], ["C", 0.5, 0.5, 0.1858], ["C", 0.6667, 0.8333, 0.1858], ["C", 0.5, 1.0, 0.1858], ["C", 0.6667, 0.3333, 0.1858], ["C", 0.8333, 0.6667, 0.1858], ["C", 0.8333, 0.1667, 0.1858], ["Si", 1.0, 0.5, 0.2288], ["Si", 0.1667, 0.8333, 0.2288], ["Si", 0.0, 0.0, 0.2288], ["Si", 0.1667, 0.3333, 0.2288], ["Si", 0.3333, 0.6667, 0.2288], ["Si", 0.3333, 0.1667, 0.2288], ["Si", 0.5, 0.5, 0.2288], ["Si", 0.6667, 0.8333, 0.2288], ["Si", 0.5, 1.0, 0.2288], ["Si", 0.6667, 0.3333, 0.2288], ["Si", 0.8333, 0.6667, 0.2288], ["Si", 0.8333, 0.1667, 0.2288], ["C", 0.1667, 0.6667, 0.2431], ["C", 0.3333, 0.0, 0.2431], ["C", 0.1667, 0.1667, 0.2431], ["C", 0.3333, 0.5, 0.2431], ["C", 0.5, 0.8333, 0.2431], ["C", 0.5, 0.3333, 0.2431], ["C", 0.6667, 0.6667, 0.2431], ["C", 0.8333, 0.0, 0.2431], ["C", 0.6667, 0.1667, 0.2431], ["C", 0.8333, 0.5, 0.2431], ["C", 0.0, 0.8333, 0.2431], ["C", 0.0, 0.3333, 0.2431], ["H", 0.1667, 0.6667, 0.2674], ["H", 0.3333, 0.0, 0.2674], ["H", 0.1667, 0.1667, 0.2674], ["H", 0.3333, 0.5, 0.2674], ["H", 0.5, 0.8333, 0.2674], ["H", 0.5, 0.3333, 0.2674], ["H", 0.6667, 0.6667, 0.2674], ["H", 0.8333, 0.0, 0.2674], ["H", 0.6667, 0.1667, 0.2674], ["H", 0.8333, 0.5, 0.2674], ["H", 0.0, 0.8333, 0.2674], ["H", 0.0, 0.3333, 0.2674], ["O", 0.0018, 0.4886, 0.9608], ["Zr", 0.4777, 0.3525, 0.9338], ["O", 0.0565, 0.7423, 0.8291], ["Zr", 0.1286, 0.2687, 0.8098], ["N", 0.843, 0.0086, 0.7125], ["O", 0.4908, 0.4953, 0.9634], ["O", 0.6779, 0.4852, 0.7796], ["Zr", 0.2921, 0.8664, 0.8114], ["N", 0.7129, 0.0864, 0.7664], ["O", 0.7312, 0.553, 0.8446], ["Zr", 0.4768, 0.1996, 0.6926], ["O", 0.9723, 0.188, 0.9023], ["O", 0.4806, 0.5422, 0.8177], ["N", 0.6684, 0.8433, 0.9605], ["N", 0.4415, 0.3165, 0.8535], ["O", 0.0983, 0.1183, 0.8435], ["O", 0.3818, 0.5977, 0.9076], ["Zr", 0.0023, 0.8395, 0.935], ["N", 0.6636, 0.8263, 0.664], ["Zr", 0.6734, 0.0033, 0.6877], ["Zr", 0.8395, 0.8203, 0.6891], ["Zr", 0.254, 0.1377, 0.8731], ["O", 0.9961, 0.0029, 0.6602], ["N", 0.3351, 0.0005, 0.7201], ["O", 0.6595, 0.3227, 0.6612], ["Zr", 0.6713, 0.738, 0.8217], ["N", 0.6232, 0.8984, 0.8232], ["Zr", 0.5049, 0.3688, 0.8079], ["Zr", 0.1557, 0.9867, 0.7413], ["O", 0.2473, 0.9952, 0.842], ["Zr", 0.6876, 0.1117, 0.813], ["Zr", 0.8709, 0.5463, 0.8133], ["O", 0.1662, 0.3323, 0.6583], ["O", 0.9711, 0.5756, 0.7714], ["O", 0.1761, 0.9887, 0.9088], ["Zr", 0.3978, 0.4935, 0.8667], ["Zr", 0.9091, 0.1411, 0.7512], ["O", 0.4899, 0.509, 0.6608], ["O", 0.3191, 0.7713, 0.771], ["O", 0.8345, 0.1668, 0.9628], ["O", 0.9701, 0.3081, 0.7163], ["N", 0.8381, 0.1754, 0.6621], ["Zr", 0.12, 0.6725, 0.8702], ["O", 0.1884, 0.4005, 0.8491], ["O", 0.5815, 0.0887, 0.8569], ["O", 0.6692, 0.3537, 0.96], ["Zr", 0.4876, 0.6362, 0.6937], ["O", 0.9868, 0.4933, 0.6593], ["O", 0.0838, 0.5016, 0.8996], ["O", 0.4498, 0.329, 0.7203], ["O", 0.9033, 0.2182, 0.8279], ["O", 0.9774, 0.4937, 0.8456], ["Zr", 0.2906, 0.8142, 0.6889], ["O", 0.8544, 0.8622, 0.911], ["O", 0.6329, 0.1561, 0.7117], ["N", 0.3135, 0.7541, 0.8468], ["O", 0.3583, 0.1703, 0.9622], ["Zr", 0.6205, 0.2923, 0.8686], ["O", 0.3188, 0.3324, 0.9039], ["O", 0.4692, 0.0453, 0.7926], ["Zr", 0.489, 0.7849, 0.9363], ["O", 0.1699, 0.8358, 0.6587], ["Zr", 0.8462, 0.3672, 0.6896], ["O", 0.6562, 0.4742, 0.9058], ["O", 0.1017, 0.36, 0.7703], ["O", 0.9846, 0.9939, 0.9624], ["O", 0.8654, 0.8398, 0.8482], ["Zr", 0.827, 0.026, 0.9318], ["Zr", 0.2009, 0.4793, 0.9351], ["O", 0.8477, 0.7509, 0.793], ["O", 0.7952, 0.4776, 0.7176], ["O", 0.6847, 0.3143, 0.822], ["O", 0.1342, 0.1625, 0.7253], ["Zr", 0.0284, 0.926, 0.8179], ["O", 0.4898, 0.8445, 0.7137], ["N", 0.5875, 0.6986, 0.8677], ["O", 0.4846, 0.9741, 0.9624], ["O", 0.9971, 0.068, 0.7855], ["O", 0.1617, 0.9227, 0.7821], ["O", 0.1695, 0.3255, 0.9638], ["O", 0.8393, 0.6819, 0.6591], ["Zr", 0.0216, 0.1853, 0.6853], ["O", 0.3381, 0.1666, 0.6596], ["N", 0.3296, 0.5416, 0.7285], ["O", 0.4627, 0.1763, 0.9042], ["Zr", 0.8551, 0.4814, 0.9286], ["O", 0.8579, 0.6592, 0.9616], ["Zr", 0.9725, 0.3146, 0.8703], ["Zr", 0.5228, 0.8698, 0.8657], ["Zr", 0.7714, 0.6883, 0.8825], ["O", 0.176, 0.8569, 0.9624], ["O", 0.9747, 0.8203, 0.7256], ["Zr", 0.3027, 0.3505, 0.7435], ["O", 0.8004, 0.3309, 0.8938], ["O", 0.3535, 0.846, 0.906], ["O", 0.6768, 0.6726, 0.7173], ["O", 0.3417, 0.6773, 0.6618], ["O", 0.6426, 0.9505, 0.9065], ["O", 0.4881, 0.9955, 0.6607], ["N", 0.3082, 0.2779, 0.7867], ["Zr", 0.1736, 0.5782, 0.751], ["Zr", 0.8152, 0.6177, 0.7476], ["N", 0.9571, 0.6731, 0.9026], ["Zr", 0.5002, 0.9849, 0.7498], ["Zr", 0.353, 0.9966, 0.9315], ["N", 0.3133, 0.6485, 0.9625], ["O", 0.1424, 0.6628, 0.715]]}, "definitions": "The barrier for holes is the channel's valence edge less the insulator's, and that for electrons is the insulator's conduction edge less the channel's. By our own rule, the glass's valence edge passes over one filled level for every 20 anions, which in oxides usually puts it 0.2 to 0.7 eV under the highest, and with nitrogen can put it further. Its conduction edge passes over up to as many empty levels that are spread over fewer than ten atoms.", "run_times": ["r²SCAN and HSE06 on the channel's crystal (8 atoms): 8 s on 16 vCPUs (Intel Xeon).", "melt, quench and vibrations of the glass with PET-MAD, 6 runs (101 atoms): 2,112 to 2,162 s each on 4 vCPUs (AMD EPYC).", "r²SCAN relaxation of the glass in the DFT code, 6 runs (101 atoms): 88 to 740 s each on 16 vCPUs (AMD EPYC).", "levels of the glass in the DFT code, once with HSE06 and twice with dielectric-dependent PBE0, 6 runs (101 atoms): 194 to 850 s each on 16 vCPUs (AMD EPYC, Intel Xeon).", "melt and quench of the insulator on the channel with PET-MAD, 10 runs (275 atoms): 688 to 2,676 s each on 16 vCPUs (AMD EPYC, Intel Xeon).", "r²SCAN relaxation of the stack in the DFT code, 10 runs (371 atoms): 179 to 554 s each on 16 vCPUs (AMD EPYC, Intel Xeon)."]}